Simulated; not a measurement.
{"formula": "BaCa2Au", "space_group": "Cmcm", "property": "magnetic ground state among collinear orders", "method": {"name": "r²SCAN", "program": "dft", "known_error": "On metals with no moment on V to Ni or in an f shell in our tests, it told rightly whether a magnet has a net moment or is an antiferromagnet in 4 of 7, gave moments to 7 of 18 that have no magnetic order, and made weak magnets' moments several times too large. Its competing phases and elements may have used any of our builds. Put on one zero, their energies agreed within 0.13 meV per atom in nine of ten, but about one magnetic run in fifty ended in another state."}, "notes": ["The values with spin–orbit coupling rest on a further run, with no atom moved and the spins started along c. All the others leave it out.", "This is the lowest state found from two collinear starts."], "caution": "Some of these results are doubtful; see the notes after them.", "structure": {"cell": {"a": 4.324, "b": 14.339, "c": 9.755}, "sites": [["Ba", "4c", 0, 0.067, 0.25], ["Ca", "8f", 0, 0.341, 0.0681], ["Au", "4c", 0, 0.7484, 0.25]], "relaxed_in": "r²SCAN", "starting_structure": "a calculated one from the Alexandria database"}, "values": {"magnetic_order": "ferromagnetic", "kind_of_order_is_decided_in_this_method": false, "net_moment_μB_per_formula_unit": 0.13, "magnetisation_T": 0.01, "spin_polarisation_at_fermi_level_percent": -5, "with_spin_orbit": {"net_spin_moment_μB_per_formula_unit": 0.16}, "without_it_on_the_same_k_points": {"net_spin_moment_μB_per_formula_unit": 0.28}}, "ground_state": {"method": "r²SCAN", "program": "dft", "energy_above_hull_meV_per_atom": 44}, "notes_on_the_results": {"notes": ["The polarisation is averaged over about 0.1 eV, and is negative since it favours the minority spin.", "The magnetic order is undecided, since no order with opposed spins was tried. The values are for parallel spins. The moment lies between the atoms. DFT often gives a metal weak moments that the real one lacks, so this one's may not be real.", "Its states at the Fermi level have no value with spin–orbit coupling, since the ground state and the further runs with it and without it don't all have the same net moment, which may or may not be the coupling's doing."]}}